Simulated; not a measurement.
{"formula": "Sc2FeC2", "space_group": "C2/m", "property": "magnetic ground state among collinear orders", "method": {"name": "r²SCAN", "program": "dft", "known_error": "On metals of V to Ni other than oxides and halides in our tests, it told rightly whether a magnet has a net moment or is an antiferromagnet in 82 of 96, made strong magnets' net moments 14% too large on average, and gave moments to 13 of 22 that have no magnetic order. Its competing phases and elements may have used any of our builds. Put on one zero, their energies agreed within 0.13 meV per atom in nine of ten, but about one magnetic run in fifty ended in another state."}, "notes": ["The moments are spins alone, and a site's is that within a sphere whose radius is about 0.4 of its atom's shortest bond.", "A label such as Sc1 counts that element's sites, in the structure's order.", "r²SCAN puts the magnetic metals Cr, Fe and Co too low in energy beside many of their compounds, so one that has been made can seem unstable, most of all where that element is among its competing phases.", "Plain r²SCAN's moments in the antiferromagnetic metals that we tested were about right where the measured ones are large, but 1 to 2 μB too high where those are about 2 μB or less. Plain r²SCAN also gives moments, small or large, to many metals that have no magnetic order."], "caution": "Some of these results are doubtful; see the notes after them.", "structure": {"cell": {"a": 10.267, "b": 4.668, "c": 6.364, "beta": 118.68}, "sites": [["Sc", "4i", 0.0328, 0, 0.2639], ["Sc", "4i", 0.3232, 0, 0.9026], ["Fe", "4i", 0.3663, 0, 0.3752], ["C", "4i", 0.1779, 0, 0.0981], ["C", "4i", 0.4825, 0, 0.7128]], "relaxed_in": "r²SCAN", "starting_structure": "a calculated one, made by putting other elements into a structure from the Materials Project or the Crystallography Open Database and relaxing it with the learned potential PET-OMat"}, "values": {"magnetic_order": "antiferromagnetic", "kind_of_order_is_decided_in_this_method": true, "net_moment_μB_per_formula_unit": 0.0, "site_moments_μB": {"Sc1": [0.06, -0.06], "Fe": [2.01, -2.01]}, "list_of_orders": [{"order": "the ground state's order (spins opposed in all of the Fe–Fe pairs at 2.39 Å, all at 4.19 Å, none at 4.75 Å and all at 6.29 Å)", "energy_meV_per_magnetic_atom": -146}, {"order": "spins opposed in all of the Fe–Fe pairs at 2.39 Å, none at 4.19 Å, none at 4.75 Å and none at 6.29 Å", "energy_meV_per_magnetic_atom": -141}, {"order": "spins opposed in all of the Fe–Fe pairs at 2.39 Å, all at 4.19 Å, all at 4.75 Å and none at 6.29 Å", "energy_meV_per_magnetic_atom": -117}, {"order": "spins opposed in all of the Fe–Fe pairs at 2.39 Å, none at 4.19 Å, all at 4.75 Å and all at 6.29 Å", "energy_meV_per_magnetic_atom": -100}, {"order": "parallel spins", "energy_meV_per_magnetic_atom": 0}]}, "ground_state": {"method": "r²SCAN", "program": "dft", "energy_above_hull_meV_per_atom": 32}, "notes_on_the_results": {"notes": ["By their coarse meshes of k-points, the list's energies can be several meV off.", "Spins are opposed in all of the Fe–Fe pairs at 2.42 Å. The spins form (001) layers 1.4 to 4.2 Å apart, two up and two down.", "This is the lowest state found from 18 collinear starts. The list's distances and energies, per Fe, are from rougher runs with fewer k-points, on the structure relaxed from parallel spins. With the two compared states relaxed and with the full k-points, this state lies 165 meV per Fe below parallel spins. The list leaves out further states, from −94 up."]}}